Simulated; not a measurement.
{"series": "Responses to fields and strains: Fluorite oxides with 1 Sr on cation sites and 1 anion vacancy, in a cell of 32 formula units, as a (001) film at -2% strain", "what_changes": "the host", "about": "These values are gathered from the members' own records, and the series may have further members that aren't given here. A pair of members is compared in the methods that have both. The methods disagree on it if two put it in opposite orders, each by more than any stated margin, and it's otherwise too close to tell if one is within that margin. Signs are counted likewise. A percentage is null where the mean size is within the margin. Agreement between methods doesn't show that they're right.", "quantities": [{"quantity": "the polar phase's static permittivity normal to the film", "methods_and_checks": ["DFT, for one domain at 0 K, from structures that the learned potential PET-MAD proposed. Each functional has its own relaxations. Against measurements, the static permittivity of stress-free cells in r²SCAN+rVV10 had errors of −31 to +145% (8 values) in HfO2 and its alloys and −11 to +27% (6 values) in ZrO2 and its alloys."], "members": [{"member": "Hf0.5Zr0.5O2", "r²SCAN+rVV10": 24.1, "r²SCAN": 24.5, "PBEsol": 24.9, "LDA": 24.0}, {"member": "HfO2", "r²SCAN+rVV10": 21.2, "r²SCAN": 21.6, "PBEsol": 22.1, "LDA": 21.1}, {"member": "ZrO2", "r²SCAN+rVV10": 26.9, "r²SCAN": 27.4, "PBEsol": 27.7, "LDA": 26.7}], "agreement": {"margin": 0.3, "all methods": {"on_each_member's_sign": {"agree": 3, "disagree": 0}, "on_each_pair's_order": {"agree": 3, "disagree": 0}}, "r²SCAN against r²SCAN+rVV10": {"on_each_member's_sign": {"agree": 3, "disagree": 0}, "on_each_pair's_order": {"agree": 3, "disagree": 0}, "mean_difference": 0.433, "mean_absolute_difference_as_percent_of_the_mean_size": 1.8, "mean_absolute_difference_in_changes_between_members_as_percent_of_their_mean_size": 1.8}, "PBEsol against r²SCAN+rVV10": {"on_each_member's_sign": {"agree": 3, "disagree": 0}, "on_each_pair's_order": {"agree": 3, "disagree": 0}, "mean_difference": 0.833, "mean_absolute_difference_as_percent_of_the_mean_size": 3.5, "mean_absolute_difference_in_changes_between_members_as_percent_of_their_mean_size": 1.8}, "LDA against r²SCAN+rVV10": {"on_each_member's_sign": {"agree": 3, "disagree": 0}, "on_each_pair's_order": {"agree": 3, "disagree": 0}, "mean_difference": -0.133, "mean_absolute_difference_as_percent_of_the_mean_size": 0.6, "mean_absolute_difference_in_changes_between_members_as_percent_of_their_mean_size": 1.8}}}, {"quantity": "the polar phase's e33, in C/m²", "methods_and_checks": ["DFT, for one domain at 0 K, from structures that the learned potential PET-MAD proposed. Each functional has its own relaxations. Signs are for an axis along the polarisation, as counted from the fluorite structure. This quantity wasn't checked against measurements in HfO2 or ZrO2."], "members": [{"member": "Hf0.5Zr0.5O2", "r²SCAN+rVV10": -0.97, "r²SCAN": -0.74, "PBEsol": -0.86, "LDA": -1.16}, {"member": "HfO2", "r²SCAN+rVV10": -0.89, "r²SCAN": -0.69, "PBEsol": -0.8, "LDA": -1.01}, {"member": "ZrO2", "r²SCAN+rVV10": -1.05, "r²SCAN": -0.78, "PBEsol": -0.94, "LDA": -1.3}], "agreement": {"margin": 0.015, "all methods": {"on_each_member's_sign": {"agree": 3, "disagree": 0}, "on_each_pair's_order": {"agree": 3, "disagree": 0}}, "r²SCAN against r²SCAN+rVV10": {"on_each_member's_sign": {"agree": 3, "disagree": 0}, "on_each_pair's_order": {"agree": 3, "disagree": 0}, "mean_difference": 0.233, "mean_absolute_difference_as_percent_of_the_mean_size": 24.1, "mean_absolute_difference_in_changes_between_members_as_percent_of_their_mean_size": 43.7}, "PBEsol against r²SCAN+rVV10": {"on_each_member's_sign": {"agree": 3, "disagree": 0}, "on_each_pair's_order": {"agree": 3, "disagree": 0}, "mean_difference": 0.103, "mean_absolute_difference_as_percent_of_the_mean_size": 10.7, "mean_absolute_difference_in_changes_between_members_as_percent_of_their_mean_size": 12.5}, "LDA against r²SCAN+rVV10": {"on_each_member's_sign": {"agree": 3, "disagree": 0}, "on_each_pair's_order": {"agree": 3, "disagree": 0}, "mean_difference": -0.187, "mean_absolute_difference_as_percent_of_the_mean_size": 19.2, "mean_absolute_difference_in_changes_between_members_as_percent_of_their_mean_size": 81.2}}}, {"quantity": "the polar phase's d33 with its plane clamped, in pm/V", "methods_and_checks": ["DFT, for one domain at 0 K, from structures that the learned potential PET-MAD proposed. Each functional has its own relaxations. Signs are for an axis along the polarisation, as counted from the fluorite structure. This quantity wasn't checked against measurements in HfO2 or ZrO2."], "members": [{"member": "Hf0.5Zr0.5O2", "r²SCAN+rVV10": -2.46, "r²SCAN": -1.85, "PBEsol": -2.25, "LDA": -2.9}, {"member": "HfO2", "r²SCAN+rVV10": -2.14, "r²SCAN": -1.67, "PBEsol": -2.01, "LDA": -2.44}, {"member": "ZrO2", "r²SCAN+rVV10": -2.74, "r²SCAN": -2.02, "PBEsol": -2.52, "LDA": -3.36}], "agreement": {"margin": 0.05, "all methods": {"on_each_member's_sign": {"agree": 3, "disagree": 0}, "on_each_pair's_order": {"agree": 3, "disagree": 0}}, "r²SCAN against r²SCAN+rVV10": {"on_each_member's_sign": {"agree": 3, "disagree": 0}, "on_each_pair's_order": {"agree": 3, "disagree": 0}, "mean_difference": 0.6, "mean_absolute_difference_as_percent_of_the_mean_size": 24.5, "mean_absolute_difference_in_changes_between_members_as_percent_of_their_mean_size": 41.7}, "PBEsol against r²SCAN+rVV10": {"on_each_member's_sign": {"agree": 3, "disagree": 0}, "on_each_pair's_order": {"agree": 3, "disagree": 0}, "mean_difference": 0.187, "mean_absolute_difference_as_percent_of_the_mean_size": 7.6, "mean_absolute_difference_in_changes_between_members_as_percent_of_their_mean_size": 15.0}, "LDA against r²SCAN+rVV10": {"on_each_member's_sign": {"agree": 3, "disagree": 0}, "on_each_pair's_order": {"agree": 3, "disagree": 0}, "mean_difference": -0.453, "mean_absolute_difference_as_percent_of_the_mean_size": 18.5, "mean_absolute_difference_in_changes_between_members_as_percent_of_their_mean_size": 53.3}}}, {"quantity": "the tetragonal phase's static permittivity normal to the film, with its fourfold axis along the film's normal", "methods_and_checks": ["DFT, for one domain at 0 K, from structures that the learned potential PET-MAD proposed. Each functional has its own relaxations. Against measurements, the static permittivity of stress-free cells in r²SCAN+rVV10 had errors of −31 to +145% (8 values) in HfO2 and its alloys and −11 to +27% (6 values) in ZrO2 and its alloys."], "members": [{"member": "Hf0.5Zr0.5O2", "note": "In r²SCAN the tetragonal cell has distorted with the cell's own period, and only 48% of the Hf and Zr that could have eight bonds keep them. That can halve its permittivity. The other methods are in a less distorted form. The tetragonal phase's ions don't respond linearly to fields of ±1 MV/cm in r²SCAN+rVV10, so its linear values may hold only for much smaller ones.", "r²SCAN+rVV10": 21.8, "r²SCAN": 21.6, "PBEsol": 22.7, "LDA": 21.6}, {"member": "ZrO2", "r²SCAN+rVV10": 21.5, "r²SCAN": 24.0, "PBEsol": 22.2, "LDA": 22.0}], "agreement": {"margin": 0.2, "all methods": {"on_each_member's_sign": {"agree": 2, "disagree": 0}, "on_each_pair's_order": {"agree": 0, "disagree": 1}}, "r²SCAN against r²SCAN+rVV10": {"on_each_member's_sign": {"agree": 2, "disagree": 0}, "on_each_pair's_order": {"agree": 0, "disagree": 1}, "mean_difference": 1.15, "mean_absolute_difference_as_percent_of_the_mean_size": 6.2, "mean_absolute_difference_in_changes_between_members_as_percent_of_their_mean_size": 900.0}, "PBEsol against r²SCAN+rVV10": {"on_each_member's_sign": {"agree": 2, "disagree": 0}, "on_each_pair's_order": {"agree": 1, "disagree": 0}, "mean_difference": 0.8, "mean_absolute_difference_as_percent_of_the_mean_size": 3.7, "mean_absolute_difference_in_changes_between_members_as_percent_of_their_mean_size": 66.7}, "LDA against r²SCAN+rVV10": {"on_each_member's_sign": {"agree": 2, "disagree": 0}, "on_each_pair's_order": {"agree": 0, "disagree": 1}, "mean_difference": 0.15, "mean_absolute_difference_as_percent_of_the_mean_size": 1.6, "mean_absolute_difference_in_changes_between_members_as_percent_of_their_mean_size": 233.3}}}, {"quantity": "the monoclinic phase's static permittivity normal to the film, with its long axis (when stress-free) along the film's normal and its twofold axis in the film's plane", "methods_and_checks": ["DFT, for one domain at 0 K, from structures that the learned potential PET-MAD proposed. Each functional has its own relaxations. Against measurements, the static permittivity of stress-free cells in r²SCAN+rVV10 had errors of −31 to +145% (8 values) in HfO2 and its alloys and −11 to +27% (6 values) in ZrO2 and its alloys."], "members": [{"member": "Hf0.5Zr0.5O2", "r²SCAN+rVV10": 15.5, "r²SCAN": 15.7, "PBEsol": 16.0, "LDA": 15.2}, {"member": "HfO2", "r²SCAN+rVV10": 14.6, "r²SCAN": 14.9, "PBEsol": 15.2, "LDA": 14.5}, {"member": "ZrO2", "r²SCAN+rVV10": 16.4, "r²SCAN": 16.6, "PBEsol": 16.8, "LDA": 15.9}], "agreement": {"margin": 0.2, "all methods": {"on_each_member's_sign": {"agree": 3, "disagree": 0}, "on_each_pair's_order": {"agree": 3, "disagree": 0}}, "r²SCAN against r²SCAN+rVV10": {"on_each_member's_sign": {"agree": 3, "disagree": 0}, "on_each_pair's_order": {"agree": 3, "disagree": 0}, "mean_difference": 0.233, "mean_absolute_difference_as_percent_of_the_mean_size": 1.5, "mean_absolute_difference_in_changes_between_members_as_percent_of_their_mean_size": 5.6}, "PBEsol against r²SCAN+rVV10": {"on_each_member's_sign": {"agree": 3, "disagree": 0}, "on_each_pair's_order": {"agree": 3, "disagree": 0}, "mean_difference": 0.5, "mean_absolute_difference_as_percent_of_the_mean_size": 3.2, "mean_absolute_difference_in_changes_between_members_as_percent_of_their_mean_size": 11.1}, "LDA against r²SCAN+rVV10": {"on_each_member's_sign": {"agree": 3, "disagree": 0}, "on_each_pair's_order": {"agree": 3, "disagree": 0}, "mean_difference": -0.3, "mean_absolute_difference_as_percent_of_the_mean_size": 1.9, "mean_absolute_difference_in_changes_between_members_as_percent_of_their_mean_size": 22.2}}}]}